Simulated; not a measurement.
{"formula": "Li2HgZnF6", "space_group": "R3", "property": "effective masses", "method": {"name": "r²SCAN without spin–orbit coupling or phonons, as the bare bands' conductivity masses, averaged over each edge's carriers at 300 K", "program": "The DFT code and BoltzTraP2 26.3.1", "known_error": "We have no test on bands as narrow as its holes', whose masses depend strongly on the functional, and whose real carriers often hop as small polarons, while in our tests the electrons' masses of 12 semiconductors were 8% off HSE06's."}, "notes": ["A carrier's mass is the harmonic mean over directions.", "The distance to the next band is the least at one k-point, among the states within 0.1 eV of the edge.", "Spin–orbit coupling on its heavy atoms can change the masses markedly.", "The remaining notes are on the crystal's structure and ground state.", "The gap of a halide in r²SCAN is typically 25 to 35% too narrow, by our tests.", "With spin–orbit coupling a gap in r²SCAN is usually too narrow, so it needn't be nearer the real one than the gap without."], "values": {"electron_mass_mₑ": 0.56, "electron_masses_by_direction_mₑ": {"in the ab plane": 0.56, "along c": 0.57}, "electron_density_of_states_mass_mₑ": 0.56, "effective_density_of_conduction_states_at_300_K_per_cm3": 1e+19, "conduction_bottom_at": "Γ", "distance_to_the_next_conduction_band_eV": 4.9, "hole_mass_mₑ": 5.7, "hole_masses_by_direction_mₑ": {"in the ab plane": 6.3, "along c": 4.9}, "hole_density_of_states_mass_mₑ": 14, "effective_density_of_valence_states_at_300_K_per_cm3": 1.3e+21, "valence_top_at": "Γ", "distance_to_the_next_valence_band_eV": 0.0}, "structure": {"cell": {"a": 5.257, "c": 13.915}, "sites": [["Li", "3a", 0, 0, 0], ["Li", "3a", 0, 0, 0.4894], ["Hg", "3a", 0, 0, 0.2181], ["Zn", "3a", 0, 0, 0.7015], ["F", "9b", 0.0117, 0.3271, 0.0919], ["F", "9b", 0.0184, 0.6059, 0.2645]], "relaxed_in": "r²SCAN", "starting_structure": "a calculated one from the Alexandria database"}, "ground_state": {"method": "r²SCAN", "program": "dft", "energy_above_hull_meV_per_atom": 30, "magnetic_order": "none"}, "run_times": {"this_property": ["r²SCAN single point with band energies, 3 runs (10 atoms, 98 k-points): from 8 s (bands at 1 k-point) to 18 s (bands at 78 k-points) on 4 vCPUs (Intel Xeon), summing to 36 s.", "r²SCAN single point with band energies, 3 runs (10 atoms, 98 k-points): from 12 s (bands at 320 k-points) to 19 s (bands at 296 k-points) on 16 vCPUs (Intel Xeon), summing to 44 s.", "BoltzTraP2, band interpolation and Boltzmann transport (10 atoms, 5 bands, 461 irreducible k-points): 8 s on 4 vCPUs (Intel Xeon).", "Together these used 15 vCPU-minutes."]}}